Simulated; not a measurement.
{"formula": "Sr2Rh4PtB4", "space_group": "Fmmm", "property": "optical response and colour of a metal", "method": {"name": "r²SCAN", "program": "dft", "known_error": "In our tests on 21 metals, its reflectance near 633 nm missed the measured one by 4 percentage points in the median, but by 19 to 28 in copper, TiN and AuAl₂, and in an earlier test by 38 in VN."}, "notes": ["The spectrum is that of independent particles, without local fields or spin–orbit coupling. The free electrons' damping isn't calculated, but taken as 0.1 eV. The transitions between bands are smeared by 0.1 eV, and their lifetimes, which would smooth peaks and dips, are left out.", "A reflectance is a flat surface's at normal incidence, and the colour is that of its mirror reflection in daylight. They and ε are means over polarisations. The film is free-standing and has that mean ε, and the sunlight is AM1.5G. The sphere is far smaller than the wavelength, and a value for a range is a mean over photon energy.", "The lowest plasmon is taken as the first energy at which ε₁ rises through zero with an ε₂ under 2, or under 5 if that zero is sharp. The strongest peak of energy loss can lie far higher. Over 8 eV ε₁ often grazes zero, so the plasmon can be many eV wide, and another zero could have counted. Its energy hasn't been tested against measurement."], "structure": {"cell": {"a": 5.571, "b": 10.057, "c": 11.302}, "sites": [["Sr", "8i", 0, 0, 0.3553], ["Rh", "8e", 0.25, 0.25, 0], ["Rh", "8f", 0.25, 0.25, 0.25], ["Pt", "4a", 0, 0, 0], ["B", "16m", 0, 0.1668, 0.1289]], "relaxed_in": "r²SCAN", "starting_structure": "a calculated one, made by putting other elements into a structure from the Materials Project or the Crystallography Open Database and relaxing it with the learned potential PET-OMat"}, "values": {"unscreened_plasma_energy_of_free_electrons_eV": 2.28, "least_unscreened_plasma_energy_over_polarisations_eV": 1.82, "polarisation_of_plasmon_and_onset": "along a", "lowest_plasmon_eV": 13.81, "interband_onset_eV": null, "reflectance_percent": {"450 nm": 40, "550 nm": 48, "633 nm": 57, "650 nm": 59}, "permittivity_at_633_nm": {"ε1": -2.9, "ε2": 18}, "interband_ε2": {"0.5 eV": 20, "0.75 eV": 27, "1 eV": 23, "1.25 eV": 24, "1.5 eV": 36, "2 eV": 17, "3 eV": 9.4, "5 eV": 6.9}, "plasmonic_quality_−ε1/ε2_at_633_nm": 0.16, "colour_CIELAB": {"L*": 76, "a*": 4, "b*": 10, "C*": 11}, "sunlight_absorbed_by_an_opaque_piece_percent": 48, "daylight_through_a_10_nm_film_percent": 31, "width_of_hyperbolic_range_eV": 0.0, "absorption_of_a_small_sphere_in_water_um2_per_um3": {"400 to 700 nm": 20, "700 to 1350 nm": 3.6}, "mean_interband_ε2_from_800_to_2500_nm": 26}, "ground_state": {"method": "r²SCAN", "program": "dft", "energy_above_hull_meV_per_atom": 0, "magnetic_order": "none"}, "notes_on_the_results": {"notes": ["The free electrons' plasma energy is 2.28 eV (2.6 along a, 2.4 along b and 1.8 along c). The plasmon is given for light polarised along a, where the crystal conducts best. That polarisation's ε₁ first rises through zero at 0.43 eV, but with an ε₂ of 24 that is too damped to count as a plasmon. The lowest zero that is sharp, or has little loss, is the plasmon at 13.81 eV.", "Up to 8 eV, the mean ε₂ of the transitions between bands has local peaks of 30 at 0.8 eV and 36 at 1.5 eV. For light polarised along a, the ε₂ of the transitions between bands is already over 1 at 0.3 eV, the lowest energy that is looked at, so no onset is given. A clear window, in which it stays under 1 just above the plasmon, is looked for only where the plasmon lies under 5 eV.", "At 633 nm, depending on the polarisation, it reflects 54% along a, 62% along b and 57% along c, a contrast of 7 points by the unrounded values.", "The absorption of a small sphere of it in water has no strong, clear peak between 0.5 and 5 eV, but rises to 51 μm² per μm³ by 5 eV. The sphere's plasmon needs ε₁ near −3.5 and a small ε₂.", "From 2.25 eV to 2.80 eV, ε₁ is negative for one polarisation and positive for another, and that is the widest of several such stretches. But to count as hyperbolic it has to be larger in size than ε₂ in both, and no such range is 0.05 eV wide. Within that stretch it comes nearest at 2.36 eV, where ε is 1.5 + 13i along a, −1.0 + 7.6i along b and −0.10 + 18i along c."]}, "run_times": {"this_property": ["r²SCAN single point with independent-particle optics (11 atoms, 8×8×8 k-mesh, 145 bands, k·p interpolation between the k-points): 2.1 min on 4 vCPUs (AMD EPYC)."]}}